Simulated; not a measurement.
{"formula": "C3H7O5P", "space_group": "P2_1/c", "property": "electric field gradients and quadrupole couplings", "method": {"name": "r²SCAN+rVV10", "program": "dft", "known_error": "In our tests on 74 crystals, 83 quadrupole couplings of various elements lay typically 10% from the measured ones, and within 25% four times in five, though small ones can be far off."}, "notes": ["The gradients are for atoms at rest. Vzz is the tensor's principal value of largest size. A coupling is the size of eQVzz/h, for the isotope's tabulated quadrupole moment Q (Stone, IAEA, INDC(NDS)-0833, 2021). A site's number counts its element's sites in the structure's order.", "Our tests had no ²H. Where water or a CH₃, NH₃ or NH₄ group turns, a measured coupling is an average, and can be far smaller.", "The remaining notes are on the crystal's structure and ground state.", "In a crystal of molecules, the gap in r²SCAN+rVV10 was typically 35 to 45% narrower than by G₀W₀ in our tests."], "caution": "Some of these results are doubtful; see the notes after them.", "values": {"sites": {"C1": {"Vzz_1e21_V_per_m2": 4.14, "asymmetry": 0.81}, "C2": {"Vzz_1e21_V_per_m2": 1.11, "asymmetry": 0.46}, "C3": {"Vzz_1e21_V_per_m2": 0.91, "asymmetry": 0.99}, "H1": {"Vzz_1e21_V_per_m2": 2.73, "asymmetry": 0.06, "isotope": "2H", "quadrupole_coupling_size_MHz": 0.189, "highest_NQR_line_MHz": 0.144}, "H2": {"Vzz_1e21_V_per_m2": 2.66, "asymmetry": 0.06, "isotope": "2H", "quadrupole_coupling_size_MHz": 0.184, "highest_NQR_line_MHz": 0.141}, "H3": {"Vzz_1e21_V_per_m2": 2.52, "asymmetry": 0.09, "isotope": "2H", "quadrupole_coupling_size_MHz": 0.174, "highest_NQR_line_MHz": 0.135}, "H4": {"Vzz_1e21_V_per_m2": 2.3, "asymmetry": 0.15, "isotope": "2H", "quadrupole_coupling_size_MHz": 0.159, "highest_NQR_line_MHz": 0.125}, "H5": {"Vzz_1e21_V_per_m2": 2.36, "asymmetry": 0.13, "isotope": "2H", "quadrupole_coupling_size_MHz": 0.163, "highest_NQR_line_MHz": 0.128}, "H6": {"Vzz_1e21_V_per_m2": 2.7, "asymmetry": 0.04, "isotope": "2H", "quadrupole_coupling_size_MHz": 0.186, "highest_NQR_line_MHz": 0.142}, "H7": {"Vzz_1e21_V_per_m2": 2.71, "asymmetry": 0.03, "isotope": "2H", "quadrupole_coupling_size_MHz": 0.187, "highest_NQR_line_MHz": 0.142}, "P": {"Vzz_1e21_V_per_m2": -4.79, "asymmetry": 0.56}, "O1": {"Vzz_1e21_V_per_m2": 12.5, "asymmetry": 0.16, "Vzz_axis": "at 45° to the line to its nearest atom, an H", "isotope": "17O", "quadrupole_coupling_size_MHz": 7.74, "highest_NQR_line_MHz": 2.31}, "O2": {"Vzz_1e21_V_per_m2": 11.7, "asymmetry": 0.61, "Vzz_axis": "at 32° to the line to its nearest atom, an H", "isotope": "17O", "quadrupole_coupling_size_MHz": 7.24, "highest_NQR_line_MHz": 2.04}, "O3": {"Vzz_1e21_V_per_m2": -13.1, "asymmetry": 0.32, "Vzz_axis": "at 87° to its shortest bond (to C)", "isotope": "17O", "quadrupole_coupling_size_MHz": 8.08, "highest_NQR_line_MHz": 2.38}, "O4": {"Vzz_1e21_V_per_m2": 8.18, "asymmetry": 0.45, "Vzz_axis": "towards a neighbouring P", "isotope": "17O", "quadrupole_coupling_size_MHz": 5.07, "highest_NQR_line_MHz": 1.47}, "O5": {"Vzz_1e21_V_per_m2": 11.6, "asymmetry": 0.63, "Vzz_axis": "at 31° to the line to its nearest atom, an H", "isotope": "17O", "quadrupole_coupling_size_MHz": 7.16, "highest_NQR_line_MHz": 2.01}}}, "structure": {"cell": {"a": 5.815, "b": 5.153, "c": 19.462, "beta": 103.31}, "sites": [["C", "4e", 0.047, 0.2148, 0.4432], ["C", "4e", 0.0677, -0.0065, 0.395], ["C", "4e", 0.3203, 0.5764, 0.8936], ["H", "4e", 0.0297, 0.1709, 0.5903], ["H", "4e", 0.0358, 0.5519, 0.1571], ["H", "4e", 0.049, 0.4455, 0.288], ["H", "4e", 0.1849, 0.5758, 0.5261], ["H", "4e", 0.3453, 0.0706, 0.2091], ["H", "4e", 0.4081, 0.6885, 0.9399], ["H", "4e", 0.4253, 0.0985, 0.3924], ["P", "4e", 0.3309, 0.756, 0.8161], ["O", "4e", 0.1742, 0.7315, 0.5569], ["O", "4e", 0.2123, 0.473, 0.3186], ["O", "4e", 0.2165, 0.1657, 0.9785], ["O", "4e", 0.2137, 0.6112, 0.7496], ["O", "4e", 0.4014, 0.198, 0.1768]], "relaxed_in": "r²SCAN+rVV10", "starting_structure": "a measured one from the Crystallography Open Database"}, "ground_state": {"method": "r²SCAN+rVV10", "program": "dft", "energy_above_hull_meV_per_atom": 93, "magnetic_order": "none"}, "notes_on_the_results": {"notes": ["By Löwdin's projections, O1's p orbital along the axis of Vzz holds 1.36 electrons, and the two across it 1.73 each on average; O2's p orbital along the axis of Vzz holds 1.46 electrons, and the two across it 1.81 each on average; O3's p orbital along the axis of Vzz holds 1.80 electrons, and the two across it 1.49 each on average. These counts move charge from anions to cations, so they compare only between sites with like neighbours, and to about 0.03 electron. In our tests such counts followed large changes of a gradient, but not always those of about 10%.", "Where the asymmetry is near 1, Vzz's sign and axis say little.", "The remaining notes are on the crystal's structure and ground state.", "Its volume ends 7% smaller than in the measured structure from which it began. The calculation leaves out thermal and zero-point expansion."]}, "run_times": {"this_property": ["r²SCAN+rVV10 single point with electric field gradients (64 atoms, 72 k-points): 12 s on 16 vCPUs (AMD EPYC).", "r²SCAN+rVV10 single point (64 atoms, 72 k-points): 20 s on 16 vCPUs (AMD EPYC).", "Together these used 8.5 vCPU-minutes."]}}